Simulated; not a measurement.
{"material": "amorphous Lu₀.₈Si₀.₂O₁.₆ on GaN", "family": "amorphous insulators on GaN and silicon carbide", "design": {"channel": "GaN", "host": "Lu", "guest": "Si", "share": 0.2, "nitrogen": 0}, "what": "one periodic stack of amorphous Lu₀.₈Si₀.₂O₁.₆ and GaN(0001), with two interfaces", "formula": "Ga120Lu32H18N120O73Si8", "method": "Quenched from the melt with the learned potential PET-MAD, and partly relaxed in r²SCAN with the channel's inner planes held. The barriers use this stack's line-up, HSE06 edges for the channel, and dielectric-dependent PBE0 edges for the vibrating glass. The channel is two mirrored halves, whose backs are capped with hydrogen and face each other across a gap.", "check_against_measurements": {"summary": "Barriers for holes were compared with 18 photoemission values from three groups, mostly of simple oxides on GaN. A change of insulator within one group's values was 0.63 eV off, against 1.03 eV for predicting no change, but among the metal oxides alone it was hardly better than predicting no change. Barriers for electrons failed the same check (1.6 eV off, no better than no change), and oxynitrides, the interface's own dipole and the other properties are unchecked.", "properties": {"barrier for holes": {"bar": "missed, with an error in a change of 0.63 eV, where 0.5 was allowed and predicting no change gives 1.03", "least_change_taken_as_resolved": "0.65 eV"}}, "failed": {"barrier for electrons": "an error in a change of 1.63 eV, against a bar of 0.50 and 1.60 for predicting no change"}}, "known_limit": "Against 12 measured cases on GaN and SiC, ten of this method's conduction edges were within about 0.8 eV, as often high as low. MgO's was about 3 eV too low, and that of an oxide of Al and Ti 1.5 eV too high. So a change in the barrier for electrons between insulators was no better than predicting none.", "caveats": ["By our own rule, a cell is partly crystallised if its cations' strongest Bragg peak is over half a perfect crystal's. Glassy ones have 0.15 to 0.4 of it, and some lie between.", "The hybrid's gaps of these glasses can miss those of real films by about 2 eV either way. Silica's is 9.9 eV against a measured 8.9 (Afanas'ev and Stesmans, 2000), and MgO's barriers on GaN are 2.3 eV for holes and 0.1 for electrons, against a measured 1.2 and 2.8 (Supardan and colleagues, 2019)."], "quench_ps": 13.8, "partly_crystallised": false, "strongest_bragg_peak_of_the_cations": 0.31, "barriers_ev": {"electrons": 2.213, "holes": 0.727}, "r2scan_gap_at_one_k_point_ev": 2.085, "largest_force_left_ev_angstrom": 0.279, "structure_from_learned_potential": {"lattice_angstrom": [[9.567, 5.524, 0.0], [-9.567, 5.524, 0.0], [0.0, 0.0, 44.527]], "sites_fractional": [["Ga", 0.0047, 0.4971, 0.6305], ["Ga", 0.168, 0.8315, 0.6309], ["Ga", 0.9995, 0.997, 0.6298], ["Ga", 0.1622, 0.3298, 0.6264], ["Ga", 0.333, 0.6647, 0.6276], ["Ga", 0.3305, 0.1665, 0.6284], ["Ga", 0.4966, 0.4968, 0.6284], ["Ga", 0.6688, 0.8355, 0.6257], ["Ga", 0.5019, 0.9985, 0.6299], ["Ga", 0.6586, 0.328, 0.6344], ["Ga", 0.8297, 0.6597, 0.6311], ["Ga", 0.8399, 0.1736, 0.6316], ["N", 0.1661, 0.6653, 0.6158], ["N", 0.3348, 0.9984, 0.6163], ["N", 0.1624, 0.1622, 0.6142], ["N", 0.3313, 0.4984, 0.6144], ["N", 0.4996, 0.8329, 0.6142], ["N", 0.5004, 0.3322, 0.6153], ["N", 0.6671, 0.6654, 0.6157], ["N", 0.8351, 0.0046, 0.6156], ["N", 0.6682, 0.1665, 0.6178], ["N", 0.8323, 0.4937, 0.618], ["N", 0.9982, 0.8271, 0.6164], ["N", 0.9983, 0.3334, 0.6139], ["Ga", 0.1658, 0.6664, 0.5717], ["Ga", 0.3335, 0.9994, 0.5719], ["Ga", 0.166, 0.1656, 0.5709], ["Ga", 0.3334, 0.4999, 0.5708], ["Ga", 0.4996, 0.8338, 0.5707], ["Ga", 0.501, 0.333, 0.5717], ["Ga", 0.6673, 0.666, 0.5714], ["Ga", 0.8347, 0.0022, 0.5716], ["Ga", 0.6674, 0.1674, 0.5728], ["Ga", 0.8328, 0.4984, 0.573], ["Ga", 0.9997, 0.8322, 0.5722], ["Ga", 0.999, 0.3333, 0.5709], ["N", 0.0, 0.5, 0.5574], ["N", 0.1667, 0.8333, 0.5574], ["N", 0.0, 0.0, 0.5574], ["N", 0.1667, 0.3333, 0.5574], ["N", 0.3333, 0.6667, 0.5574], ["N", 0.3333, 0.1667, 0.5574], ["N", 0.5, 0.5, 0.5574], ["N", 0.6667, 0.8333, 0.5574], ["N", 0.5, 0.0, 0.5574], ["N", 0.6667, 0.3333, 0.5574], ["N", 0.8333, 0.6667, 0.5574], ["N", 0.8333, 0.1667, 0.5574], ["Ga", 0.0, 0.5, 0.5135], ["Ga", 0.1667, 0.8333, 0.5135], ["Ga", 0.0, 0.0, 0.5135], ["Ga", 0.1667, 0.3333, 0.5135], ["Ga", 0.3333, 0.6667, 0.5135], ["Ga", 0.3333, 0.1667, 0.5135], ["Ga", 0.5, 0.5, 0.5135], ["Ga", 0.6667, 0.8333, 0.5135], ["Ga", 0.5, 0.0, 0.5135], ["Ga", 0.6667, 0.3333, 0.5135], ["Ga", 0.8333, 0.6667, 0.5135], ["Ga", 0.8333, 0.1667, 0.5135], ["N", 0.1667, 0.6667, 0.4991], ["N", 0.3333, 1.0, 0.4991], ["N", 0.1667, 0.1667, 0.4991], ["N", 0.3333, 0.5, 0.4991], ["N", 0.5, 0.8333, 0.4991], ["N", 0.5, 0.3333, 0.4991], ["N", 0.6667, 0.6667, 0.4991], ["N", 0.8333, 1.0, 0.4991], ["N", 0.6667, 0.1667, 0.4991], ["N", 0.8333, 0.5, 0.4991], ["N", 0.0, 0.8333, 0.4991], ["N", 1.0, 0.3333, 0.4991], ["Ga", 0.1667, 0.6667, 0.4551], ["Ga", 0.3333, 1.0, 0.4551], ["Ga", 0.1667, 0.1667, 0.4551], ["Ga", 0.3333, 0.5, 0.4551], ["Ga", 0.5, 0.8333, 0.4551], ["Ga", 0.5, 0.3333, 0.4551], ["Ga", 0.6667, 0.6667, 0.4551], ["Ga", 0.8333, 1.0, 0.4551], ["Ga", 0.6667, 0.1667, 0.4551], ["Ga", 0.8333, 0.5, 0.4551], ["Ga", 0.0, 0.8333, 0.4551], ["Ga", 1.0, 0.3333, 0.4551], ["N", 0.0, 0.5, 0.4408], ["N", 0.1667, 0.8333, 0.4408], ["N", 0.0, 0.0, 0.4408], ["N", 0.1667, 0.3333, 0.4408], ["N", 0.3333, 0.6667, 0.4408], ["N", 0.3333, 0.1667, 0.4408], ["N", 0.5, 0.5, 0.4408], ["N", 0.6667, 0.8333, 0.4408], ["N", 0.5, 0.0, 0.4408], ["N", 0.6667, 0.3333, 0.4408], ["N", 0.8333, 0.6667, 0.4408], ["N", 0.8333, 0.1667, 0.4408], ["Ga", 0.0, 0.5, 0.3968], ["Ga", 0.1667, 0.8333, 0.3968], ["Ga", 0.0, 0.0, 0.3968], ["Ga", 0.1667, 0.3333, 0.3968], ["Ga", 0.3333, 0.6667, 0.3968], ["Ga", 0.3333, 0.1667, 0.3968], ["Ga", 0.5, 0.5, 0.3968], ["Ga", 0.6667, 0.8333, 0.3968], ["Ga", 0.5, 0.0, 0.3968], ["Ga", 0.6667, 0.3333, 0.3968], ["Ga", 0.8333, 0.6667, 0.3968], ["Ga", 0.8333, 0.1667, 0.3968], ["N", 0.1667, 0.6667, 0.3824], ["N", 0.3333, 1.0, 0.3824], ["N", 0.1667, 0.1667, 0.3824], ["N", 0.3333, 0.5, 0.3824], ["N", 0.5, 0.8333, 0.3824], ["N", 0.5, 0.3333, 0.3824], ["N", 0.6667, 0.6667, 0.3824], ["N", 0.8333, 1.0, 0.3824], ["N", 0.6667, 0.1667, 0.3824], ["N", 0.8333, 0.5, 0.3824], ["N", 0.0, 0.8333, 0.3824], ["N", 1.0, 0.3333, 0.3824], ["H", 0.3333, 1.0, 0.3595], ["H", 0.1667, 0.1667, 0.3595], ["H", 0.3333, 0.5, 0.3595], ["H", 0.5, 0.8333, 0.3595], ["H", 0.6667, 0.6667, 0.3595], ["H", 0.6667, 0.1667, 0.3595], ["H", 0.8333, 0.5, 0.3595], ["H", 0.0, 0.8333, 0.3595], ["H", 1.0, 0.3333, 0.3595], ["Ga", 0.0002, 0.5022, 0.0016], ["Ga", 0.167, 0.8359, 0.9996], ["Ga", 0.0069, 0.0074, 0.9984], ["Ga", 0.1627, 0.3334, 0.0035], ["Ga", 0.3382, 0.6718, 0.0025], ["Ga", 0.3352, 0.1693, 0.9997], ["Ga", 0.4959, 0.5018, 0.0012], ["Ga", 0.6725, 0.8432, 0.0016], ["Ga", 0.5051, 0.0074, 0.0001], ["Ga", 0.6674, 0.343, 0.9967], ["Ga", 0.8351, 0.6735, 0.9976], ["Ga", 0.834, 0.1698, 0.0054], ["N", 0.1685, 0.6688, 0.0143], ["N", 0.3357, 0.0019, 0.0135], ["N", 0.1714, 0.1713, 0.0152], ["N", 0.3308, 0.5015, 0.0154], ["N", 0.503, 0.8404, 0.0151], ["N", 0.5014, 0.3383, 0.0142], ["N", 0.6655, 0.6704, 0.0132], ["N", 0.8413, 0.0059, 0.0159], ["N", 0.6679, 0.1764, 0.0146], ["N", 0.8343, 0.5061, 0.013], ["N", 0.0006, 0.8365, 0.014], ["N", 0.9992, 0.3373, 0.0167], ["Ga", 0.1667, 0.6672, 0.0585], ["Ga", 0.3335, 0.0001, 0.0579], ["Ga", 0.1671, 0.1661, 0.0586], ["Ga", 0.3334, 0.5001, 0.0592], ["Ga", 0.5008, 0.8349, 0.0588], ["Ga", 0.5004, 0.3336, 0.058], ["Ga", 0.6672, 0.6671, 0.0579], ["Ga", 0.8354, 0.0002, 0.0592], ["Ga", 0.6659, 0.1685, 0.0586], ["Ga", 0.8325, 0.5006, 0.0576], ["Ga", 0.9997, 0.8336, 0.0577], ["Ga", 0.0003, 0.3343, 0.06], ["N", 0.0, 0.5, 0.0727], ["N", 0.1667, 0.8333, 0.0727], ["N", 0.0, 0.0, 0.0727], ["N", 0.1667, 0.3333, 0.0727], ["N", 0.3333, 0.6667, 0.0727], ["N", 0.3333, 0.1667, 0.0727], ["N", 0.5, 0.5, 0.0727], ["N", 0.6667, 0.8333, 0.0727], ["N", 0.5, 0.0, 0.0727], ["N", 0.6667, 0.3333, 0.0727], ["N", 0.8333, 0.6667, 0.0727], ["N", 0.8333, 0.1667, 0.0727], ["Ga", 0.0, 0.5, 0.1167], ["Ga", 0.1667, 0.8333, 0.1167], ["Ga", 0.0, 0.0, 0.1167], ["Ga", 0.1667, 0.3333, 0.1167], ["Ga", 0.3333, 0.6667, 0.1167], ["Ga", 0.3333, 0.1667, 0.1167], ["Ga", 0.5, 0.5, 0.1167], ["Ga", 0.6667, 0.8333, 0.1167], ["Ga", 0.5, 0.0, 0.1167], ["Ga", 0.6667, 0.3333, 0.1167], ["Ga", 0.8333, 0.6667, 0.1167], ["Ga", 0.8333, 0.1667, 0.1167], ["N", 0.1667, 0.6667, 0.131], ["N", 0.3333, 1.0, 0.131], ["N", 0.1667, 0.1667, 0.131], ["N", 0.3333, 0.5, 0.131], ["N", 0.5, 0.8333, 0.131], ["N", 0.5, 0.3333, 0.131], ["N", 0.6667, 0.6667, 0.131], ["N", 0.8333, 1.0, 0.131], ["N", 0.6667, 0.1667, 0.131], ["N", 0.8333, 0.5, 0.131], ["N", 0.0, 0.8333, 0.131], ["N", 1.0, 0.3333, 0.131], ["Ga", 0.1667, 0.6667, 0.175], ["Ga", 0.3333, 1.0, 0.175], ["Ga", 0.1667, 0.1667, 0.175], ["Ga", 0.3333, 0.5, 0.175], ["Ga", 0.5, 0.8333, 0.175], ["Ga", 0.5, 0.3333, 0.175], ["Ga", 0.6667, 0.6667, 0.175], ["Ga", 0.8333, 1.0, 0.175], ["Ga", 0.6667, 0.1667, 0.175], ["Ga", 0.8333, 0.5, 0.175], ["Ga", 0.0, 0.8333, 0.175], ["Ga", 1.0, 0.3333, 0.175], ["N", 0.0, 0.5, 0.1894], ["N", 0.1667, 0.8333, 0.1894], ["N", 0.0, 0.0, 0.1894], ["N", 0.1667, 0.3333, 0.1894], ["N", 0.3333, 0.6667, 0.1894], ["N", 0.3333, 0.1667, 0.1894], ["N", 0.5, 0.5, 0.1894], ["N", 0.6667, 0.8333, 0.1894], ["N", 0.5, 0.0, 0.1894], ["N", 0.6667, 0.3333, 0.1894], ["N", 0.8333, 0.6667, 0.1894], ["N", 0.8333, 0.1667, 0.1894], ["Ga", 0.0, 0.5, 0.2333], ["Ga", 0.1667, 0.8333, 0.2333], ["Ga", 0.0, 0.0, 0.2333], ["Ga", 0.1667, 0.3333, 0.2333], ["Ga", 0.3333, 0.6667, 0.2333], ["Ga", 0.3333, 0.1667, 0.2333], ["Ga", 0.5, 0.5, 0.2333], ["Ga", 0.6667, 0.8333, 0.2333], ["Ga", 0.5, 0.0, 0.2333], ["Ga", 0.6667, 0.3333, 0.2333], ["Ga", 0.8333, 0.6667, 0.2333], ["Ga", 0.8333, 0.1667, 0.2333], ["N", 0.1667, 0.6667, 0.2477], ["N", 0.3333, 1.0, 0.2477], ["N", 0.1667, 0.1667, 0.2477], ["N", 0.3333, 0.5, 0.2477], ["N", 0.5, 0.8333, 0.2477], ["N", 0.5, 0.3333, 0.2477], ["N", 0.6667, 0.6667, 0.2477], ["N", 0.8333, 1.0, 0.2477], ["N", 0.6667, 0.1667, 0.2477], ["N", 0.8333, 0.5, 0.2477], ["N", 0.0, 0.8333, 0.2477], ["N", 1.0, 0.3333, 0.2477], ["H", 0.3333, 1.0, 0.2706], ["H", 0.1667, 0.1667, 0.2706], ["H", 0.3333, 0.5, 0.2706], ["H", 0.5, 0.8333, 0.2706], ["H", 0.6667, 0.6667, 0.2706], ["H", 0.6667, 0.1667, 0.2706], ["H", 0.8333, 0.5, 0.2706], ["H", 0.0, 0.8333, 0.2706], ["H", 1.0, 0.3333, 0.2706], ["O", 0.7231, 0.1438, 0.7977], ["Lu", 0.2757, 0.2888, 0.9336], ["Si", 0.4235, 0.6076, 0.9379], ["O", 0.1577, 0.6329, 0.7612], ["Lu", 0.0084, 0.8512, 0.9336], ["O", 0.4335, 0.4117, 0.8432], ["O", 0.3495, 0.1774, 0.9588], ["Lu", 0.5307, 0.0423, 0.8207], ["O", 0.355, 0.6943, 0.6694], ["O", 0.8058, 0.633, 0.6736], ["O", 0.9794, 0.3154, 0.9122], ["O", 0.5223, 0.7753, 0.7152], ["Lu", 0.3865, 0.7139, 0.8126], ["Si", 0.4992, 0.8248, 0.6823], ["Lu", 0.8162, 0.0351, 0.8187], ["O", 0.1969, 0.2828, 0.7803], ["O", 0.1997, 0.4572, 0.7141], ["Lu", 0.5389, 0.3009, 0.7437], ["O", 0.48, 0.669, 0.852], ["O", 0.8812, 0.2006, 0.6736], ["O", 0.5227, 0.5048, 0.7319], ["O", 0.5578, 0.0457, 0.9585], ["Lu", 0.2042, 0.8565, 0.7631], ["Lu", 0.5106, 0.1924, 0.9281], ["O", 0.6991, 0.0307, 0.9118], ["O", 0.2202, 0.0355, 0.7863], ["O", 0.3571, 0.6753, 0.9606], ["Lu", 0.238, 0.8601, 0.8743], ["O", 0.3974, 0.8602, 0.8475], ["O", 0.3315, 0.8559, 0.7248], ["O", 0.8163, 0.8176, 0.7207], ["Lu", 0.5818, 0.3562, 0.8624], ["O", 0.4795, 0.3729, 0.7809], ["O", 0.6539, 0.3656, 0.9561], ["O", 0.9778, 0.3981, 0.792], ["Lu", 0.1662, 0.44, 0.7626], ["O", 0.025, 0.9545, 0.8922], ["O", 0.7603, 0.4096, 0.7442], ["O", 0.3847, 0.8867, 0.7881], ["O", 0.9489, 0.0142, 0.783], ["Lu", 0.5373, 0.8455, 0.8831], ["O", 0.6491, 0.6327, 0.7835], ["O", 0.0399, 0.0217, 0.9587], ["O", 0.6775, 0.0235, 0.8535], ["O", 0.991, 0.6399, 0.7204], ["O", 0.2941, 0.0635, 0.8936], ["Lu", 0.1765, 0.6634, 0.9329], ["Lu", 0.5221, 0.914, 0.7511], ["O", 0.1651, 0.0829, 0.8437], ["Lu", 0.3151, 0.3378, 0.6944], ["O", 0.7495, 0.0174, 0.7405], ["Lu", 0.3349, 0.0275, 0.6985], ["Lu", 0.3208, 0.2305, 0.8123], ["O", 0.6481, 0.839, 0.6682], ["O", 0.459, 0.5016, 0.9587], ["O", 0.0577, 0.7036, 0.9015], ["Si", 0.1655, 0.0865, 0.88], ["Lu", 0.8467, 0.0166, 0.6982], ["O", 0.7428, 0.5065, 0.8307], ["Lu", 0.1284, 0.109, 0.7519], ["Lu", 0.7723, 0.8405, 0.7664], ["O", 0.0276, 0.4832, 0.6727], ["Lu", 0.9129, 0.6012, 0.8628], ["O", 0.5016, 0.9703, 0.6733], ["Lu", 0.0294, 0.9033, 0.8156], ["Lu", 0.9378, 0.5645, 0.7684], ["O", 0.2945, 0.5028, 0.9159], ["Lu", 0.7826, 0.2183, 0.7549], ["Si", 0.9883, 0.321, 0.9473], ["O", 0.5597, 0.6947, 0.9177], ["O", 0.3141, 0.1687, 0.6687], ["Si", 0.0408, 0.3255, 0.6946], ["O", 0.8195, 0.8405, 0.8295], ["O", 0.9352, 0.4248, 0.8531], ["O", 0.9709, 0.2284, 0.8386], ["O", 0.1937, 0.2415, 0.8892], ["O", 0.9798, 0.7644, 0.7776], ["O", 0.3389, 0.2063, 0.726], ["Lu", 0.6524, 0.6358, 0.8338], ["O", 0.9673, 0.9622, 0.6698], ["O", 0.8387, 0.1819, 0.9612], ["Si", 0.6928, 0.0307, 0.9473], ["O", 0.476, 0.3549, 0.9084], ["O", 0.174, 0.8306, 0.6727], ["O", 0.6608, 0.257, 0.8909], ["O", 0.6485, 0.3174, 0.6755], ["Si", 0.0172, 0.3869, 0.8277], ["Lu", 0.9889, 0.8114, 0.6966], ["O", 0.3474, 0.7977, 0.9052], ["O", 0.3874, 0.5691, 0.7755], ["O", 0.828, 0.6873, 0.9563], ["O", 0.0801, 0.7685, 0.8398], ["O", 0.605, 0.8535, 0.7924], ["O", 0.4759, 0.1872, 0.8315], ["O", 0.1224, 0.3143, 0.9617], ["O", 0.0089, 0.4707, 0.9599], ["O", 0.7271, 0.5847, 0.8839], ["O", 0.6911, 0.9002, 0.9626], ["Lu", 0.6362, 0.6542, 0.6965], ["O", 0.149, 0.3256, 0.6672], ["Lu", 0.6529, 0.5429, 0.9284], ["Lu", 0.8385, 0.45, 0.6969], ["Lu", 0.3042, 0.4591, 0.8675], ["O", 0.1461, 0.9486, 0.7261], ["O", 0.9442, 0.3483, 0.722], ["O", 0.5598, 0.1231, 0.7433], ["Si", 0.5022, 0.5215, 0.7685], ["Lu", 0.8183, 0.2123, 0.8796], ["O", 0.0485, 0.1903, 0.7151], ["Lu", 0.1864, 0.6518, 0.706], ["O", 0.1561, 0.8103, 0.9588], ["O", 0.1892, 0.4952, 0.8311], ["O", 0.4813, 0.4975, 0.6694]]}, "structure_after_r2scan": {"lattice_angstrom": [[9.567, 5.524, 0.0], [-9.567, 5.524, 0.0], [0.0, 0.0, 44.527]], "sites_fractional": [["Ga", 0.0017, 0.4981, 0.6295], ["Ga", 0.1691, 0.8303, 0.6311], ["Ga", 0.0001, 0.9942, 0.6303], ["Ga", 0.1621, 0.3292, 0.6273], ["Ga", 0.3339, 0.6635, 0.6267], ["Ga", 0.3323, 0.1647, 0.6297], ["Ga", 0.4964, 0.494, 0.6286], ["Ga", 0.6694, 0.8336, 0.6257], ["Ga", 0.5027, 0.9972, 0.6304], ["Ga", 0.6625, 0.3283, 0.6337], ["Ga", 0.8299, 0.6578, 0.6315], ["Ga", 0.8414, 0.1721, 0.6314], ["N", 0.1676, 0.6651, 0.6152], ["N", 0.336, 0.9975, 0.6165], ["N", 0.1641, 0.1618, 0.6151], ["N", 0.3315, 0.4962, 0.6144], ["N", 0.5011, 0.8325, 0.614], ["N", 0.5008, 0.33, 0.6154], ["N", 0.667, 0.6634, 0.6158], ["N", 0.8363, 0.0026, 0.6156], ["N", 0.6692, 0.1642, 0.6176], ["N", 0.8313, 0.4941, 0.6166], ["N", 0.999, 0.8252, 0.6164], ["N", 0.9994, 0.3336, 0.6141], ["Ga", 0.166, 0.6667, 0.5716], ["Ga", 0.3336, 0.9995, 0.5723], ["Ga", 0.1663, 0.1655, 0.5717], ["Ga", 0.3332, 0.4993, 0.571], ["Ga", 0.4999, 0.8341, 0.5708], ["Ga", 0.5008, 0.3325, 0.5721], ["Ga", 0.6673, 0.6655, 0.5716], ["Ga", 0.835, 0.002, 0.5718], ["Ga", 0.6674, 0.167, 0.573], ["Ga", 0.8325, 0.4988, 0.5727], ["Ga", 0.9997, 0.8317, 0.5725], ["Ga", 0.9994, 0.3334, 0.5711], ["N", 0.0, 0.5, 0.5574], ["N", 0.1667, 0.8333, 0.5574], ["N", 0.0, 0.0, 0.5574], ["N", 0.1667, 0.3333, 0.5574], ["N", 0.3333, 0.6667, 0.5574], ["N", 0.3333, 0.1667, 0.5574], ["N", 0.5, 0.5, 0.5574], ["N", 0.6667, 0.8333, 0.5574], ["N", 0.5, 0.0, 0.5574], ["N", 0.6667, 0.3333, 0.5574], ["N", 0.8333, 0.6667, 0.5574], ["N", 0.8333, 0.1667, 0.5574], ["Ga", 0.0, 0.5, 0.5135], ["Ga", 0.1667, 0.8333, 0.5135], ["Ga", 0.0, 0.0, 0.5135], ["Ga", 0.1667, 0.3333, 0.5135], ["Ga", 0.3333, 0.6667, 0.5135], ["Ga", 0.3333, 0.1667, 0.5135], ["Ga", 0.5, 0.5, 0.5135], ["Ga", 0.6667, 0.8333, 0.5135], ["Ga", 0.5, 0.0, 0.5135], ["Ga", 0.6667, 0.3333, 0.5135], ["Ga", 0.8333, 0.6667, 0.5135], ["Ga", 0.8333, 0.1667, 0.5135], ["N", 0.1667, 0.6667, 0.4991], ["N", 0.3333, 1.0, 0.4991], ["N", 0.1667, 0.1667, 0.4991], ["N", 0.3333, 0.5, 0.4991], ["N", 0.5, 0.8333, 0.4991], ["N", 0.5, 0.3333, 0.4991], ["N", 0.6667, 0.6667, 0.4991], ["N", 0.8333, 1.0, 0.4991], ["N", 0.6667, 0.1667, 0.4991], ["N", 0.8333, 0.5, 0.4991], ["N", 0.0, 0.8333, 0.4991], ["N", 1.0, 0.3333, 0.4991], ["Ga", 0.1667, 0.6667, 0.4551], ["Ga", 0.3333, 1.0, 0.4551], ["Ga", 0.1667, 0.1667, 0.4551], ["Ga", 0.3333, 0.5, 0.4551], ["Ga", 0.5, 0.8333, 0.4551], ["Ga", 0.5, 0.3333, 0.4551], ["Ga", 0.6667, 0.6667, 0.4551], ["Ga", 0.8333, 1.0, 0.4551], ["Ga", 0.6667, 0.1667, 0.4551], ["Ga", 0.8333, 0.5, 0.4551], ["Ga", 0.0, 0.8333, 0.4551], ["Ga", 1.0, 0.3333, 0.4551], ["N", 0.0, 0.5, 0.4408], ["N", 0.1667, 0.8333, 0.4408], ["N", 0.0, 0.0, 0.4408], ["N", 0.1667, 0.3333, 0.4408], ["N", 0.3333, 0.6667, 0.4408], ["N", 0.3333, 0.1667, 0.4408], ["N", 0.5, 0.5, 0.4408], ["N", 0.6667, 0.8333, 0.4408], ["N", 0.5, 0.0, 0.4408], ["N", 0.6667, 0.3333, 0.4408], ["N", 0.8333, 0.6667, 0.4408], ["N", 0.8333, 0.1667, 0.4408], ["Ga", 0.0, 0.5, 0.3968], ["Ga", 0.1667, 0.8333, 0.3968], ["Ga", 0.0, 0.0, 0.3968], ["Ga", 0.1667, 0.3333, 0.3968], ["Ga", 0.3333, 0.6667, 0.3968], ["Ga", 0.3333, 0.1667, 0.3968], ["Ga", 0.5, 0.5, 0.3968], ["Ga", 0.6667, 0.8333, 0.3968], ["Ga", 0.5, 0.0, 0.3968], ["Ga", 0.6667, 0.3333, 0.3968], ["Ga", 0.8333, 0.6667, 0.3968], ["Ga", 0.8333, 0.1667, 0.3968], ["N", 0.1667, 0.6667, 0.3824], ["N", 0.3333, 1.0, 0.3824], ["N", 0.1667, 0.1667, 0.3824], ["N", 0.3333, 0.5, 0.3824], ["N", 0.5, 0.8333, 0.3824], ["N", 0.5, 0.3333, 0.3824], ["N", 0.6667, 0.6667, 0.3824], ["N", 0.8333, 1.0, 0.3824], ["N", 0.6667, 0.1667, 0.3824], ["N", 0.8333, 0.5, 0.3824], ["N", 0.0, 0.8333, 0.3824], ["N", 1.0, 0.3333, 0.3824], ["H", 0.3333, 1.0, 0.3595], ["H", 0.1667, 0.1667, 0.3595], ["H", 0.3333, 0.5, 0.3595], ["H", 0.5, 0.8333, 0.3595], ["H", 0.6667, 0.6667, 0.3595], ["H", 0.6667, 0.1667, 0.3595], ["H", 0.8333, 0.5, 0.3595], ["H", 0.0, 0.8333, 0.3595], ["H", 1.0, 0.3333, 0.3595], ["Ga", 0.9995, 0.5009, 0.001], ["Ga", 0.1654, 0.8337, 0.9991], ["Ga", 0.0096, 0.009, 0.9975], ["Ga", 0.1618, 0.3329, 0.0025], ["Ga", 0.3371, 0.671, 0.002], ["Ga", 0.3363, 0.1677, 0.0005], ["Ga", 0.4931, 0.4994, 0.0006], ["Ga", 0.6721, 0.841, 0.0014], ["Ga", 0.5046, 0.0058, 0.0003], ["Ga", 0.6678, 0.3439, 0.997], ["Ga", 0.8341, 0.6734, 0.9966], ["Ga", 0.833, 0.1685, 0.0047], ["N", 0.1675, 0.6672, 0.0143], ["N", 0.3347, 0.9987, 0.0139], ["N", 0.1719, 0.172, 0.0151], ["N", 0.3293, 0.5006, 0.0153], ["N", 0.5029, 0.8389, 0.015], ["N", 0.5017, 0.3385, 0.0145], ["N", 0.664, 0.668, 0.0129], ["N", 0.8419, 0.0054, 0.0153], ["N", 0.6679, 0.176, 0.0146], ["N", 0.8355, 0.5074, 0.0129], ["N", 0.9998, 0.837, 0.0134], ["N", 0.9981, 0.3357, 0.0164], ["Ga", 0.1665, 0.667, 0.0582], ["Ga", 0.3332, 0.9994, 0.0579], ["Ga", 0.1669, 0.1664, 0.0584], ["Ga", 0.333, 0.4998, 0.0589], ["Ga", 0.5006, 0.8345, 0.0586], ["Ga", 0.5005, 0.3339, 0.058], ["Ga", 0.667, 0.6665, 0.0575], ["Ga", 0.8356, 0.0003, 0.0587], ["Ga", 0.666, 0.1686, 0.0584], ["Ga", 0.8329, 0.5011, 0.0573], ["Ga", 0.9994, 0.8337, 0.0572], ["Ga", 0.0002, 0.3342, 0.0596], ["N", 0.0, 0.5, 0.0727], ["N", 0.1667, 0.8333, 0.0727], ["N", 0.0, 0.0, 0.0727], ["N", 0.1667, 0.3333, 0.0727], ["N", 0.3333, 0.6667, 0.0727], ["N", 0.3333, 0.1667, 0.0727], ["N", 0.5, 0.5, 0.0727], ["N", 0.6667, 0.8333, 0.0727], ["N", 0.5, 0.0, 0.0727], ["N", 0.6667, 0.3333, 0.0727], ["N", 0.8333, 0.6667, 0.0727], ["N", 0.8333, 0.1667, 0.0727], ["Ga", 0.0, 0.5, 0.1167], ["Ga", 0.1667, 0.8333, 0.1167], ["Ga", 0.0, 0.0, 0.1167], ["Ga", 0.1667, 0.3333, 0.1167], ["Ga", 0.3333, 0.6667, 0.1167], ["Ga", 0.3333, 0.1667, 0.1167], ["Ga", 0.5, 0.5, 0.1167], ["Ga", 0.6667, 0.8333, 0.1167], ["Ga", 0.5, 0.0, 0.1167], ["Ga", 0.6667, 0.3333, 0.1167], ["Ga", 0.8333, 0.6667, 0.1167], ["Ga", 0.8333, 0.1667, 0.1167], ["N", 0.1667, 0.6667, 0.131], ["N", 0.3333, 1.0, 0.131], ["N", 0.1667, 0.1667, 0.131], ["N", 0.3333, 0.5, 0.131], ["N", 0.5, 0.8333, 0.131], ["N", 0.5, 0.3333, 0.131], ["N", 0.6667, 0.6667, 0.131], ["N", 0.8333, 1.0, 0.131], ["N", 0.6667, 0.1667, 0.131], ["N", 0.8333, 0.5, 0.131], ["N", 0.0, 0.8333, 0.131], ["N", 1.0, 0.3333, 0.131], ["Ga", 0.1667, 0.6667, 0.175], ["Ga", 0.3333, 1.0, 0.175], ["Ga", 0.1667, 0.1667, 0.175], ["Ga", 0.3333, 0.5, 0.175], ["Ga", 0.5, 0.8333, 0.175], ["Ga", 0.5, 0.3333, 0.175], ["Ga", 0.6667, 0.6667, 0.175], ["Ga", 0.8333, 1.0, 0.175], ["Ga", 0.6667, 0.1667, 0.175], ["Ga", 0.8333, 0.5, 0.175], ["Ga", 0.0, 0.8333, 0.175], ["Ga", 1.0, 0.3333, 0.175], ["N", 0.0, 0.5, 0.1894], ["N", 0.1667, 0.8333, 0.1894], ["N", 0.0, 0.0, 0.1894], ["N", 0.1667, 0.3333, 0.1894], ["N", 0.3333, 0.6667, 0.1894], ["N", 0.3333, 0.1667, 0.1894], ["N", 0.5, 0.5, 0.1894], ["N", 0.6667, 0.8333, 0.1894], ["N", 0.5, 0.0, 0.1894], ["N", 0.6667, 0.3333, 0.1894], ["N", 0.8333, 0.6667, 0.1894], ["N", 0.8333, 0.1667, 0.1894], ["Ga", 0.0, 0.5, 0.2333], ["Ga", 0.1667, 0.8333, 0.2333], ["Ga", 0.0, 0.0, 0.2333], ["Ga", 0.1667, 0.3333, 0.2333], ["Ga", 0.3333, 0.6667, 0.2333], ["Ga", 0.3333, 0.1667, 0.2333], ["Ga", 0.5, 0.5, 0.2333], ["Ga", 0.6667, 0.8333, 0.2333], ["Ga", 0.5, 0.0, 0.2333], ["Ga", 0.6667, 0.3333, 0.2333], ["Ga", 0.8333, 0.6667, 0.2333], ["Ga", 0.8333, 0.1667, 0.2333], ["N", 0.1667, 0.6667, 0.2477], ["N", 0.3333, 1.0, 0.2477], ["N", 0.1667, 0.1667, 0.2477], ["N", 0.3333, 0.5, 0.2477], ["N", 0.5, 0.8333, 0.2477], ["N", 0.5, 0.3333, 0.2477], ["N", 0.6667, 0.6667, 0.2477], ["N", 0.8333, 1.0, 0.2477], ["N", 0.6667, 0.1667, 0.2477], ["N", 0.8333, 0.5, 0.2477], ["N", 0.0, 0.8333, 0.2477], ["N", 1.0, 0.3333, 0.2477], ["H", 0.3333, 1.0, 0.2706], ["H", 0.1667, 0.1667, 0.2706], ["H", 0.3333, 0.5, 0.2706], ["H", 0.5, 0.8333, 0.2706], ["H", 0.6667, 0.6667, 0.2706], ["H", 0.6667, 0.1667, 0.2706], ["H", 0.8333, 0.5, 0.2706], ["H", 0.0, 0.8333, 0.2706], ["H", 1.0, 0.3333, 0.2706], ["O", 0.6754, 0.1067, 0.7929], ["Lu", 0.2545, 0.2503, 0.9336], ["Si", 0.4069, 0.5925, 0.9378], ["O", 0.14, 0.62, 0.778], ["Lu", 0.0047, 0.8527, 0.9318], ["O", 0.4168, 0.3985, 0.8442], ["O", 0.3553, 0.1689, 0.9602], ["Lu", 0.501, 0.0266, 0.8216], ["O", 0.3588, 0.6895, 0.6684], ["O", 0.806, 0.629, 0.6739], ["O", 0.9648, 0.3075, 0.9114], ["O", 0.5216, 0.769, 0.7151], ["Lu", 0.3465, 0.6939, 0.8104], ["Si", 0.5011, 0.8199, 0.6823], ["Lu", 0.7777, 0.0057, 0.8164], ["O", 0.1772, 0.2707, 0.7806], ["O", 0.1878, 0.4498, 0.7155], ["Lu", 0.5316, 0.2916, 0.7473], ["O", 0.4564, 0.655, 0.8508], ["O", 0.8879, 0.192, 0.6726], ["O", 0.5093, 0.491, 0.732], ["O", 0.5585, 0.04, 0.959], ["Lu", 0.1829, 0.8314, 0.7631], ["Lu", 0.519, 0.1932, 0.93], ["O", 0.6891, 0.0172, 0.9114], ["O", 0.2009, 0.0172, 0.7878], ["O", 0.3491, 0.6699, 0.9603], ["Lu", 0.2186, 0.8582, 0.8736], ["O", 0.3677, 0.8403, 0.8466], ["O", 0.32, 0.8337, 0.726], ["O", 0.8141, 0.8085, 0.72], ["Lu", 0.5658, 0.3442, 0.8631], ["O", 0.4537, 0.3576, 0.7824], ["O", 0.6575, 0.3679, 0.9565], ["O", 0.945, 0.3577, 0.7917], ["Lu", 0.1466, 0.4289, 0.7643], ["O", 0.9712, 0.9501, 0.8929], ["O", 0.7559, 0.4038, 0.7465], ["O", 0.3731, 0.8803, 0.7871], ["O", 0.9317, 0.0015, 0.7834], ["Lu", 0.5155, 0.8298, 0.8819], ["O", 0.6327, 0.6117, 0.7831], ["O", 0.0556, 0.0314, 0.9579], ["O", 0.6495, 0.0076, 0.8526], ["O", 0.0056, 0.6388, 0.7243], ["O", 0.2325, 0.0361, 0.9003], ["Lu", 0.1682, 0.6586, 0.9317], ["Lu", 0.5205, 0.9088, 0.7521], ["O", 0.1449, 0.0584, 0.8459], ["Lu", 0.3168, 0.3306, 0.6958], ["O", 0.7459, 0.0127, 0.7389], ["Lu", 0.3444, 0.0254, 0.7024], ["Lu", 0.2963, 0.2162, 0.8142], ["O", 0.6487, 0.833, 0.668], ["O", 0.4474, 0.4907, 0.9585], ["O", 0.0438, 0.7004, 0.9012], ["Si", 0.1207, 0.0701, 0.8814], ["Lu", 0.8417, 0.0053, 0.698], ["O", 0.7382, 0.4992, 0.828], ["Lu", 0.1169, 0.0956, 0.7533], ["Lu", 0.7679, 0.8173, 0.766], ["O", 0.0179, 0.4979, 0.6707], ["Lu", 0.8969, 0.5821, 0.863], ["O", 0.5009, 0.9638, 0.6734], ["Lu", 0.0071, 0.8885, 0.8163], ["Lu", 0.9106, 0.5489, 0.7776], ["O", 0.2754, 0.4966, 0.916], ["Lu", 0.7736, 0.2089, 0.7539], ["Si", 0.9841, 0.3154, 0.9463], ["O", 0.5421, 0.6803, 0.917], ["O", 0.3226, 0.1644, 0.6702], ["Si", 0.0388, 0.308, 0.6963], ["O", 0.797, 0.8248, 0.8295], ["O", 0.9168, 0.4044, 0.8519], ["O", 0.9385, 0.1963, 0.8384], ["O", 0.1688, 0.2321, 0.8889], ["O", 0.9475, 0.7529, 0.7769], ["O", 0.3358, 0.1991, 0.7278], ["Lu", 0.631, 0.6211, 0.8332], ["O", 0.9679, 0.953, 0.6699], ["O", 0.8361, 0.1737, 0.9607], ["Si", 0.6902, 0.021, 0.947], ["O", 0.4645, 0.3387, 0.9091], ["O", 0.1752, 0.8238, 0.6726], ["O", 0.6486, 0.2439, 0.8903], ["O", 0.6614, 0.3204, 0.6742], ["Si", 0.9931, 0.3555, 0.8273], ["Lu", 0.9913, 0.8041, 0.6975], ["O", 0.3348, 0.8026, 0.9048], ["O", 0.3692, 0.5551, 0.775], ["O", 0.8225, 0.6888, 0.9554], ["O", 0.0567, 0.7505, 0.8396], ["O", 0.5924, 0.8298, 0.79], ["O", 0.4498, 0.1723, 0.8335], ["O", 0.1179, 0.3083, 0.9609], ["O", 0.0035, 0.464, 0.9595], ["O", 0.7079, 0.5669, 0.8826], ["O", 0.6903, 0.8912, 0.9621], ["Lu", 0.6316, 0.6452, 0.6972], ["O", 0.1533, 0.3309, 0.6682], ["Lu", 0.6424, 0.5411, 0.9276], ["Lu", 0.8393, 0.4503, 0.6989], ["Lu", 0.2876, 0.4494, 0.8679], ["O", 0.1451, 0.9429, 0.7268], ["O", 0.9332, 0.3316, 0.7202], ["O", 0.5451, 0.1124, 0.7371], ["Si", 0.4827, 0.5067, 0.7686], ["Lu", 0.8027, 0.1928, 0.8791], ["O", 0.0481, 0.1776, 0.7147], ["Lu", 0.1852, 0.6465, 0.701], ["O", 0.1445, 0.8004, 0.9589], ["O", 0.1642, 0.4604, 0.8302], ["O", 0.4798, 0.4905, 0.6695]]}, "definitions": "The barrier for holes is the channel's valence edge less the insulator's, and that for electrons is the insulator's conduction edge less the channel's. By our own rule, the glass's valence edge passes over one filled level for every 20 anions, which in oxides usually puts it 0.2 to 0.7 eV under the highest, and with nitrogen can put it further. Its conduction edge passes over up to as many empty levels that are spread over fewer than ten atoms.", "run_times": ["r²SCAN and HSE06 on the channel's crystal (4 atoms): 11 s on 16 vCPUs (Intel Xeon).", "melt, quench and vibrations of the glass with PET-MAD, 6 runs (104 atoms): 1,004 to 2,505 s each on 4 vCPUs (AMD EPYC, Intel Xeon).", "r²SCAN relaxation of the glass in the DFT code, 6 runs (104 atoms): 158 to 762 s each on 16 vCPUs (AMD EPYC, Intel Xeon).", "levels of the glass in the DFT code, once with HSE06 and twice with dielectric-dependent PBE0, 6 runs (104 atoms): 435 to 1,070 s each on 16 vCPUs (AMD EPYC, Intel Xeon).", "melt and quench of the insulator on the channel with PET-MAD, 10 runs (281 atoms): 891 to 1,695 s each on 16 vCPUs (AMD EPYC, Intel Xeon).", "r²SCAN relaxation of the stack in the DFT code, 10 runs (371 atoms): 471 to 1,704 s each on 16 vCPUs (Intel Xeon)."]}